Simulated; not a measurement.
{"formula": "Ta5Mo2", "space_group": "C2/m", "property": "Bader charges", "method": {"name": "r²SCAN, with Bader's analysis of the density", "program": "our DFT code", "known_error": "In our tests on over 100 crystals, our DFT code's and VASP's mean charges of an element differed by 0.01 e in the median, and by about 0.3 e at most, in perchlorates, where our DFT code's match a calculation with all the electrons."}, "notes": ["Sites are numbered by element in the order of the structure's list, and are given only where an element's atoms differ by 0.05 e or more.", "A Bader charge is not an oxidation state: in a salt it's usually smaller, and in an alloy it also counts how the atoms share the space.", "Our own script averages the atoms' charges, and gives any maximum of the density on a bond between two like atoms of a non-metal or metalloid to those atoms.", "Electrons between the atoms, as in an electride, count as an atom's unless the density has a maximum there.", "The values leave out spin–orbit coupling."], "caution": "The crystal's structure or ground state is in some doubt; see the notes after the results.", "structure": {"cell": {"a": 10.283, "b": 3.24, "c": 7.346, "beta": 98.94}, "sites": [["Ta", "2a", 0, 0, 0], ["Ta", "4i", 0.1419, 0, 0.4173], ["Ta", "4i", 0.4188, 0, 0.2862], ["Mo", "4i", 0.2866, 0, 0.8619]], "relaxed_in": "r²SCAN", "starting_structure": "a calculated one from the Alexandria database"}, "values": {"mean_charges_e": {"Ta": 0.19, "Mo": -0.48}, "charges_of_unlike_sites_e": {"Ta1": 0.34, "Ta2": 0.16, "Ta3": 0.16}, "mean_basin_volumes_Å3": {"Ta": 17.1, "Mo": 17.8}}, "ground_state": {"method": "r²SCAN", "program": "our DFT code", "energy_above_hull_meV_per_atom": 42, "magnetic_order": "none"}, "notes_on_the_results": {"notes": ["The remaining notes are on the crystal's structure and ground state.", "The crystal lies 42 meV per atom above another structure of this formula, one from Alexandria in space group C2/m too but with its atoms arranged differently."]}, "run_times": {"this_property": ["Our DFT code, r²SCAN single point with Bader charges (7 atoms, 750 k-points): 11 s on 16 vCPUs (AMD EPYC)."]}}